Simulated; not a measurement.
{"formula": "La2RhZnIn", "space_group": "P2_1/m", "property": "relaxed structure and formation energy", "method": {"name": "r²SCAN", "program": "dft", "known_error": "On alloys and other crystals with few anions or none in our tests, it missed measured formation enthalpies by 0.05 eV per atom and volumes by 1.5% on average. Its competing phases and elements may have used any of our builds. Put on one zero, their energies agreed within 0.13 meV per atom in nine of ten, but about one magnetic run in fifty ended in another state."}, "notes": ["A learned potential took the relaxation's first steps, and DFT finished it. No distortion of lower symmetry was looked for, except any that an order of spins or orbitals brings, so the crystal may be unstable against one.", "The hull is built from a list of measured and predicted phases of these elements, in the same method. Most of those were relaxed by a learned potential and then loosely by DFT, which in a few left the potential's cell as it was.", "In our tests the cohesive energies of 22 transition metals missed by 0.4 eV per atom on average, and a compound carries its elements' errors in proportion.", "The states at the Fermi level are averaged over about 0.1 eV.", "A label such as La1 counts that element's sites, in the structure's order.", "The formation energy is relative to double hcp La, fcc Rh, hcp Zn and tetragonal In.", "Our list of phases has no other structure of this formula, so none was compared."], "values": {"formation_energy_eV_per_atom": -0.641, "energy_above_hull_meV_per_atom": 51, "cohesive_energy_eV_per_atom": 4.08, "band_gap_eV": 0.0, "states_at_fermi_level_per_eV_per_atom": 0.47, "unenhanced_sommerfeld_coefficient_mJ_per_K2_per_mol_of_atoms": 1.1, "density_g_per_cm3": 7.28, "volume_Å3_per_atom": 25.59, "magnetic_order": "none", "dimensions_of_bonding": 3, "is_polar": false, "nearest_neighbours_Å": {"Rh–Zn": 2.55, "Zn–In": 2.74, "La–Rh": 2.76}, "neighbours": {"La1": "3 Rh (2 at 3.04 and 1 at 3.43 Å), 3 Zn (2 at 3.21 and 1 at 3.39 Å), 4 In (2 at 3.37, 1 at 3.52 and 1 at 3.74 Å) and 3 La (1 at 3.59 and 2 at 3.95 Å)", "La2": "3 Rh (1 at 2.76 and 2 at 2.93 Å), 3 Zn (1 at 3.39 and 2 at 3.71 Å), 3 In (2 at 3.44 and 1 at 3.61 Å) and 5 La (1 at 3.59, 2 at 3.90 and 2 at 3.95 Å)", "Rh": "1 Zn at 2.55 Å, 6 La (5 at 2.76 to 3.04 and 1 at 3.43 Å) and 2 Rh at 2.96 Å", "Zn": "1 Rh at 2.55 Å, 3 In (2 at 2.74 and 1 at 2.97 Å) and 4 La (2 at 3.21 and 2 at 3.39 Å)", "In": "3 Zn (2 at 2.74 and 1 at 2.97 Å) and 6 La at 3.37 to 3.61 Å"}, "shortest_distances_of_other_pairs_Å": {"Zn–Zn": 3.58}, "lowest_mixture_of_other_formulas": [{"formula": "La11Rh4In9", "space_group": "Cmmm", "share_of_atoms": 0.533, "formation_energy_eV_per_atom": -0.757, "structure_is_from": "Alexandria"}, {"formula": "LaRhZn", "space_group": "Pnma", "share_of_atoms": 0.333, "formation_energy_eV_per_atom": -0.704, "structure_is_from": "the Materials Project"}, {"formula": "LaZn2", "space_group": "Imma", "share_of_atoms": 0.133, "formation_energy_eV_per_atom": -0.4, "structure_is_from": "the Materials Project"}], "energy_above_that_mixture_meV_per_atom": 51}, "structure": {"cell": {"a": 7.254, "b": 4.582, "c": 8.061, "beta": 107.26}, "sites": [["La", "2e", 0.143, 0.25, 0.3427], ["La", "2e", 0.2723, 0.25, 0.946], ["Rh", "2e", 0.8818, 0.25, 0.9117], ["Zn", "2e", 0.5552, 0.25, 0.6785], ["In", "2e", 0.6603, 0.25, 0.3493]], "relaxed_in": "r²SCAN", "before_relaxation": {"source": "a calculated one from the Alexandria database", "space_group": "P2_1/m", "cell": {"a": 7.296, "b": 4.596, "c": 8.052, "beta": 107.29}, "sites": [["La", "2e", 0.1407, 0.25, 0.3396], ["La", "2e", 0.2769, 0.25, 0.9458], ["Rh", "2e", 0.879, 0.25, 0.9144], ["Zn", "2e", 0.5533, 0.25, 0.6764], ["In", "2e", 0.6669, 0.25, 0.3501]]}}, "notes_on_the_results": {"notes": ["No lower state came from starting with parallel spins."]}, "run_times": {"relaxation_and_ground_state": ["The learned potential PET-MAD, first guess at the structure, which DFT may not use (10 atoms): 11 s on 4 vCPUs (AMD EPYC).", "r²SCAN single point, 2 runs (10 atoms): 13 s (140 k-points, light settings) and 16 s (36 k-points, spin-polarised) on 4 vCPUs (AMD EPYC).", "r²SCAN single point, 3 runs (10 atoms): from 11 s to 12 s (both of those: 140 k-points, spin-polarised, light settings) on 16 vCPUs (AMD EPYC), summing to 34 s.", "r²SCAN relaxation (10 atoms, 150 k-points, 7 steps): 27 s on 16 vCPUs (AMD EPYC).", "r²SCAN single point with band energies (10 atoms, 180 k-points, bands at 264 k-points): 18 s on 16 vCPUs (AMD EPYC).", "Together these used 24 vCPU-minutes."]}}